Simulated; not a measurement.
{"subject": "4H-SiC with As on 0.781% of the Si sites (3.8×10²⁰ cm⁻³)", "series": ["Dopants on 0.781% of the Si sites of 4H-SiC (3.8×10²⁰ cm⁻³)", "As on Si in 4H-SiC"], "host": {"name": "4H-SiC", "space_group": "P6_3mc", "conventional_vectors_ang": {"a": [1.539, -2.665, 0.0], "b": [-3.078, 0.0, 0.0], "c": [0.0, 0.0, -10.077]}, "about": "Its lattice was relaxed beforehand in our DFT code, with r²SCAN.", "conduction_edge_at": "M", "valence_edge_at": "Γ"}, "cell": {"about": "One neutral dopant in a periodic cell with the undoped lattice, so the dopants form an ordered array, all of them substitutional, with no pairs, clusters or compensating defects. It doesn't show whether so much can be dissolved, or how much of it would be active in a real sample. In particular, one neutral dopant can't form a negative DX centre by taking another's electron.", "formula": "Si127C128As", "nearest_dopants_apart_ang": 12.3, "vectors_ang": [[12.311, 0.0, 0.0], [-6.156, 10.662, 0.0], [0.0, 0.0, 20.154]]}, "structure": {"method": "r²SCAN in VASP 6.6.1 (our patched build), on a k-mesh of 3×3×3, through Γ, with our own optimiser. PBEsol first relaxed 12 starts with no symmetry in a cell of 72 atoms: the dopant on each of the 2 distinct sites, and on the best one or two, with its neighbours moved out or in, with a bond broken in either of two ways, and shaken. r²SCAN then relaxed the lowest few there, each with the symmetry that it nearly had, and the best once more with no symmetry and a bond stretched. The lowest, and up to three others that might be lower at this concentration, were then relaxed in this cell. A form with less symmetry is taken only if it's lower by about 0.03 eV. In r²SCAN, a dopant whose valence differs from the replaced atom's began with a moment, and unless one is given lost it, or was lower without it. A hybrid's own relaxation, which wasn't run, might trap a carrier that this leaves free.", "site": "Si 2a, beside 4 C (quasi-cubic)", "point_group": "3m", "keeps_the_site's_symmetry": true, "dopant's_move_ang": 0.01, "bonds_ang": ["C 1.927", "C 1.927", "C 1.927", "C 1.928"], "the_replaced_atom's_bonds_ang": ["C 1.883", "C 1.883", "C 1.883", "C 1.889"], "atoms_near_the_dopant_ang": ["As 0.000 0.000 0.000", "C 0.000 -1.817 -0.644", "C -1.573 0.908 -0.644", "C 1.573 0.908 -0.644", "C 0.000 0.000 1.928", "Si -1.544 2.694 0.002", "Si 1.561 -2.684 0.002", "Si 3.106 -0.010 0.002", "Si 1.544 2.694 0.002", "Si -3.106 -0.010 0.002", "Si -1.561 -2.684 0.002", "Si -1.562 -0.902 2.531", "Si 1.562 -0.902 2.531", "Si 0.000 1.804 2.531", "Si 0.000 -1.787 -2.555", "Si -1.548 0.894 -2.555", "Si 1.548 0.894 -2.555", "C 0.000 0.000 -3.150", "C -1.539 2.666 1.883", "C 1.540 -2.666 1.883", "C 3.079 0.000 1.883", "C 1.539 2.666 1.883", "C -3.079 0.000 1.883", "C -1.540 -2.666 1.883", "C 3.078 -1.777 -0.632", "C 0.000 3.555 -0.632", "C -3.079 -1.777 -0.632"], "other_forms": [{"energy_over_it_eV": 0.02, "site": "Si 2b, beside 4 C (hexagonal)", "point_group": "3m", "keeps_the_site's_symmetry": true, "dopant's_move_ang": 0.0, "bonds_ang": ["C 1.930", "C 1.930", "C 1.930", "C 1.940"]}], "notes": ["Another site or form lies close, and the other methods might prefer it."]}, "lattice_strain": {"method": "r²SCAN in VASP 6.6.1 (our patched build): the doped cell's stress, less the undoped cell's and corrected for the plane waves' cutoff and the forces left on its atoms, over the host's stiffness. This is the strain that would free the cell, to first order, averaged over the dopant's orientations. It includes the free carriers' own effect. The bands below are at the undoped lattice, and the gap's further change is the undoped host's under this strain, in r²SCAN.", "known_error": "Against measured lattices, for 17 dopants in Si, Ge, diamond, GaAs, GaSb and two oxides, the median error in the strain over the dopants' density was 0.25 Å³, or 9%, with every sign right, which passed our check. In those oxides, Nb's in SrTiO₃ was 1% too large, and Sn's in In₂O₃ 37% too small. It has no layered host.", "mean_linear_strain_percent": 0.035, "by_axis_percent": {"across c": 0.034, "along c": 0.037}, "linear_strain_over_the_dopants'_density_ang3": 0.92, "gap's_further_change_eV": -0.001}, "bands": {"method": "Each method is a self-consistent run in VASP 6.6.1 (our patched build) on the structure above, with a Gaussian smearing of 0.08 eV and no spin–orbit coupling. Our own script unfolds its orbitals by projecting them on the host's Bloch states. A doped cell's band edge is where most of the weight of the host's edge state has gone, so the dopant's own states may lie in the gap beyond it. Where the dopant splits degenerate states, an edge or valley is the mean of those that fold onto one k-point of the cell. Changes are from the same cell with no dopant, and an edge's own shift is against the mean potential at the cores of the host's atoms beyond the dopant's neighbours. A share on an atom is that of the weight within all the atoms' spheres. Carriers count as free where over half of their orbital (or 35%, if that gives a whole number of them) lies on the host's few states nearest the edge, or nearly all on its nearest dozen, and the edge itself holds some. Two filled orbitals that share one such state evenly count as one. The plane waves reach 430 eV, with the PAW files As_GW, C_GW and Si_GW. The undoped host's Fermi surface for that many carriers comes from fine k-meshes of its primitive cell, in the same method, at 0 K, and gives the rigid bands' values. The unfolded band's shift and slope at 4 pairs of k-points then give the values with the dopant, and those with the same carriers in a uniform background in its place. Those points lie away from the array's Bragg planes, on HSE06's surface for the nearest of 0.5, 1, 2 or 3 carriers in the cell. An ordered array also slows an orbital just by mixing in the host's states that it folds nearby, as a random alloy wouldn't. So the slope is divided by that which the same mixture of up to 14 of the nearest would have in the rigid bands. The Fermi level and the edges keep the array's repulsion between those states, except among nearly level ones, whose mean is taken. The optical mass is ne²/ε₀ωp², with ωp unscreened, so a measured plasma edge lies lower by about √ε∞. It has no enhancement by phonons. None of these functionals has the carriers' dynamical screening, which narrows a real doped crystal's gap, and only the hybrid has part of their exchange. The array folds host states near the conduction edge onto each other, and the dopant's self-consistent potential mixes them. The scattering potential is the root-mean-square matrix element between those that first become nearly level, about 0.00 eV from the edge and 1.18 Å⁻¹ apart, times the cell's volume. Where a second band is nearly level at the same wavevector, the mean includes the element with it too, which may be zero by symmetry. In the Born approximation the rate of scattering between them goes as its square. It isn't a mobility, and says nothing of scattering between other states. It's left out where the dopant mixes them strongly with further levels.", "known_error": "The masses missed our check against measured plasma energies: for 10 pairs of host and dopant, HSE06's median error was 32%, and the meta-GGAs' 19 to 34%. In HSE06, Mo in In₂O₃ got no mass, and counts as a miss. P in Ge was within 1%, Sn in In₂O₃ about 10% too light, C in GaAs 45% too heavy, and Nb in SrTiO₃ 65% too light. Two labs' masses for Al in ZnO themselves differ by a factor of 1.8. The rise of the absorption edge, or of the Fermi level over the valence edge, missed our check: for 10 donors in oxides and GaN, HSE06's was always above the measured one, by a median of 0.24 eV, or 82%, and the meta-GGAs' by 0.23 to 0.29 eV. It had the right order in 39 of the 41 pairs of one lab's samples that differ by over 0.05 eV. The gap's narrowing by carriers missed our check: for Si in β-Ga₂O₃ and Zn in GaAs, HSE06 gave only about 12% of that inferred from measurements, and the meta-GGAs about 5%. In our tests on F in ZnO and Al in Si, a cutoff of 620 eV with finer grids moved the meta-GGAs' change of gap, Fermi level and mass by at most 1%. For Al in 54 atoms of Si, a finer k-mesh moved HSE06's by 3%, 1% and under 1%. The array's shape matters. For 147 dopants in two shapes of cell, scaled to one concentration, r²SCAN's change of gap differed by a median of 0.012 eV (28% of it), and for one in ten by over 0.04 eV, or more than its own size. Between two shapes of cell, for 120 donors and acceptors in r²SCAN, the dopant's effect on the Fermi level differed by a median of 0.006 eV (2% of its depth), and for one in ten by over 0.04 eV (9%). Its effect on the mass differed by under 4% of the mass for nine in ten.", "r²SCAN, a meta-GGA": {"k_mesh": "3×3×3, through Γ", "spin": "It was run without spin.", "outcome": "Each dopant gives 1 free electron to the host's conduction band, or 3.8×10²⁰ cm⁻³.", "undoped_gap_eV": 2.605, "gap_change_eV": -0.021, "conduction_edge": {"shift_eV": -0.034, "weight_kept_percent": 94, "on_the_dopant_percent": 1.9}, "valence_edge": {"shift_eV": -0.013, "weight_kept_percent": 100, "on_the_dopant_percent": 0.1}, "free_electrons": {"with_the_dopant": {"fermi_level_above_the_conduction_edge_eV": 0.2, "fermi_level_above_the_valence_edge_eV": 2.784, "optical_mass_in_electron_masses": 0.433, "unscreened_plasma_energy_eV": 1.1}, "undoped_in_a_uniform_background": {"gap_change_eV": -0.003, "fermi_level_above_the_conduction_edge_eV": 0.212, "optical_mass_in_electron_masses": 0.406, "unscreened_plasma_energy_eV": 1.13}, "undoped_with_rigid_bands": {"fermi_level_above_the_conduction_edge_eV": 0.212, "optical_mass_in_electron_masses": 0.406, "optical_mass_by_axis": {"across c": 0.388, "along c": 0.446}, "unscreened_plasma_energy_eV": 1.13, "states_at_the_fermi_level_per_eV_cm3": 4e+21}, "rigid_bands'_change_with_spin_orbit_coupling": {"fermi_level's_depth_eV": 0.0, "optical_mass_percent": 0}}, "band_at_the_fermi_surface": {"slope_over_the_undoped_band's": 0.94, "at_each_pair_of_k_points": [0.9, 0.91, 0.93, 0.99], "with_only_the_seven_nearest_put_down_to_the_array": 0.94, "with_the_array's_own_slowing": 0.92, "weight_kept_percent": 80, "on_the_dopant_percent": 3.5, "mostly_in_its_shell": "s", "on_the_replaced_atom_when_undoped_percent": 0.5}, "scattering_potential_for_electrons_eV_ang3": 19.0, "notes": ["The dopant's effect on the Fermi level's depth is uncertain, as another method's note shows."]}, "TASK, a meta-GGA made for band gaps": {"k_mesh": "3×3×3, through Γ", "spin": "It was run without spin.", "outcome": "Each dopant gives 1 free electron to the host's conduction band, or 3.8×10²⁰ cm⁻³.", "undoped_gap_eV": 2.955, "gap_change_eV": -0.028, "conduction_edge": {"shift_eV": -0.041, "weight_kept_percent": 96, "on_the_dopant_percent": 1.8}, "valence_edge": {"shift_eV": -0.013, "weight_kept_percent": 100, "on_the_dopant_percent": 0.1}, "free_electrons": {"with_the_dopant": {"fermi_level_above_the_conduction_edge_eV": 0.24, "fermi_level_above_the_valence_edge_eV": 3.167, "optical_mass_in_electron_masses": 0.402, "unscreened_plasma_energy_eV": 1.14}, "undoped_in_a_uniform_background": {"gap_change_eV": -0.01, "fermi_level_above_the_conduction_edge_eV": 0.246, "optical_mass_in_electron_masses": 0.389, "unscreened_plasma_energy_eV": 1.16}, "undoped_with_rigid_bands": {"fermi_level_above_the_conduction_edge_eV": 0.245, "optical_mass_in_electron_masses": 0.39, "optical_mass_by_axis": {"across c": 0.384, "along c": 0.402}, "unscreened_plasma_energy_eV": 1.16, "states_at_the_fermi_level_per_eV_cm3": 3e+21}}, "band_at_the_fermi_surface": {"slope_over_the_undoped_band's": 0.97, "at_each_pair_of_k_points": [0.97, 0.97, 0.96, 0.98], "with_only_the_seven_nearest_put_down_to_the_array": 0.97, "with_the_array's_own_slowing": 0.96, "weight_kept_percent": 95, "on_the_dopant_percent": 2.5, "mostly_in_its_shell": "s", "on_the_replaced_atom_when_undoped_percent": 0.4}, "scattering_potential_for_electrons_eV_ang3": 20.0, "notes": ["The dopant's effect on the Fermi level's depth is uncertain. Against the uniform background it's -0.01 eV by the sampled k-points, but -0.04 eV by the two cells' own k-meshes, of a depth of 0.24 eV."]}, "LAK, a meta-GGA made for gaps and bonding": {"k_mesh": "3×3×3, through Γ", "spin": "It was run without spin.", "outcome": "Each dopant gives 1 free electron to the host's conduction band, or 3.8×10²⁰ cm⁻³.", "undoped_gap_eV": 3.008, "gap_change_eV": -0.028, "conduction_edge": {"shift_eV": -0.041, "weight_kept_percent": 94, "on_the_dopant_percent": 2.0}, "valence_edge": {"shift_eV": -0.013, "weight_kept_percent": 100, "on_the_dopant_percent": 0.1}, "free_electrons": {"with_the_dopant": {"fermi_level_above_the_conduction_edge_eV": 0.196, "fermi_level_above_the_valence_edge_eV": 3.176, "optical_mass_in_electron_masses": 0.448, "unscreened_plasma_energy_eV": 1.08}, "undoped_in_a_uniform_background": {"gap_change_eV": -0.009, "fermi_level_above_the_conduction_edge_eV": 0.207, "optical_mass_in_electron_masses": 0.42, "unscreened_plasma_energy_eV": 1.11}, "undoped_with_rigid_bands": {"fermi_level_above_the_conduction_edge_eV": 0.207, "optical_mass_in_electron_masses": 0.421, "optical_mass_by_axis": {"across c": 0.405, "along c": 0.457}, "unscreened_plasma_energy_eV": 1.11, "states_at_the_fermi_level_per_eV_cm3": 4e+21}}, "band_at_the_fermi_surface": {"slope_over_the_undoped_band's": 0.94, "at_each_pair_of_k_points": [0.91, 0.92, 0.93, 0.99], "with_only_the_seven_nearest_put_down_to_the_array": 0.94, "with_the_array's_own_slowing": 0.92, "weight_kept_percent": 80, "on_the_dopant_percent": 3.7, "mostly_in_its_shell": "s", "on_the_replaced_atom_when_undoped_percent": 0.5}, "scattering_potential_for_electrons_eV_ang3": 18.0, "notes": ["The dopant's effect on the Fermi level's depth is uncertain, as another method's note shows."]}, "no_result": {"HSE06": "It wasn't run in this cell."}, "agreement": "The methods agree on the number of free carriers. At the undoped lattice the gap narrows in r²SCAN, TASK and LAK. Against the rigid bands', the optical mass changes by no more than 8% in r²SCAN, TASK and LAK."}, "run_times": ["PBEsol relaxation of a doped cell in VASP, 12 runs (72 atoms): 105 to 437 s each on 8 vCPUs (AMD EPYC, Intel Xeon).", "r²SCAN relaxation of a doped cell in VASP, 5 runs (72 to 256 atoms): 418 to 11,489 s each on 32 vCPUs (AMD EPYC).", "r²SCAN bands of the doped cell in VASP (256 atoms): 3,269 s on 32 vCPUs (Intel Xeon).", "r²SCAN bands of the undoped cell in VASP (256 atoms): 3,267 s on 32 vCPUs (Intel Xeon).", "r²SCAN bands of the undoped cell with carriers in a uniform background in VASP (256 atoms): 6,161 s on 32 vCPUs (AMD EPYC).", "TASK bands of the doped cell in VASP (256 atoms): 3,421 s on 32 vCPUs (Intel Xeon).", "TASK bands of the undoped cell in VASP (256 atoms): 3,277 s on 32 vCPUs (AMD EPYC).", "TASK bands of the undoped cell with carriers in a uniform background in VASP (256 atoms): 3,029 s on 32 vCPUs (AMD EPYC).", "LAK bands of the doped cell in VASP (256 atoms): 3,268 s on 32 vCPUs (Intel Xeon).", "LAK bands of the undoped cell in VASP (256 atoms): 4,668 s on 32 vCPUs (Intel Xeon).", "LAK bands of the undoped cell with carriers in a uniform background in VASP (256 atoms): 2,923 s on 32 vCPUs (AMD EPYC).", "r²SCAN stress of the doped cell in VASP (256 atoms): 4,639 s on 32 vCPUs (AMD EPYC).", "r²SCAN stress of the undoped cell in VASP (256 atoms): 3,316 s on 32 vCPUs (AMD EPYC)."]}